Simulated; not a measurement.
{"formula": "SrCaMgAsP", "space_group": "Cmc2_1", "property": "refractive index and optical absorption", "method": {"name": "r²SCAN+rVV10 by independent particles, moved to HSE06's gap, without excitons, local fields, phonons or spin–orbit coupling", "program": "dft", "known_error": "In our tests on 54 crystals with direct gaps over 1.2 eV, it missed the refractive index measured below the gap by 3% on average, while Abbe numbers were about a quarter too high, and absorption near the edge was often only half the measured."}, "notes": ["The onsets share the error of HSE06's gap. In our tests on 150 semiconductors to which it gave 1 to 4 eV, HSE06 missed the measured gap by 0.3 eV on average, and was up to about 1 eV too narrow in ionic ones.", "Coordinates of k are in the reciprocal axes of the conventional cell.", "The remaining notes are on the crystal's structure and ground state.", "The gap in r²SCAN+rVV10 is typically 20 to 30% too narrow, by our tests."], "caution": "Some of these results are doubtful; see the notes after them.", "structure": {"cell": {"a": 4.305, "b": 16.632, "c": 7.163}, "sites": [["Sr", "4a", 0, 0.2038, 0], ["Ca", "4a", 0, 0.0328, 0.3295], ["Mg", "4a", 0, 0.4041, 0.1667], ["As", "4a", 0, 0.4405, 0.5368], ["P", "4a", 0, 0.168, 0.5753]], "relaxed_in": "r²SCAN+rVV10", "starting_structure": "a calculated one from the Open Quantum Materials Database"}, "values": {"refractive_index_at_long_wavelengths": 2.72, "electronic_permittivity": 7.37, "refractive_index_at_589_nm": 3.13, "refractive_index_at_589_nm_by_polarisation": {"along a": 3.13, "along b": 3.11, "along c": 3.13}, "birefringence_at_long_wavelengths": 0.02, "birefringence_at_589_nm": 0.019, "abbe_number": null, "onset_of_direct_absorption_at_1_per_μm_eV": 2.15, "onset_above_band_gap_eV": 0.39, "onset_of_direct_absorption_at_10_per_μm_eV": 2.84, "direct_absorption_at_589_nm_per_μm": 0.68, "efficiency_of_an_ideal_solar_cell_0.5_μm_thick_by_direct_absorption_percent": 16.2}, "ground_state": {"method": "r²SCAN+rVV10", "program": "dft", "energy_above_hull_meV_per_atom": 1, "magnetic_order": "none"}, "notes_on_the_results": {"notes": ["Every transition is moved up by 0.31 eV, which makes the least direct gap 1.97 eV, as in HSE06. The band gap in HSE06 is 1.77 eV, and without phonons nothing is absorbed between the two.", "The transition across r²SCAN+rVV10's least direct gap, at the zone-boundary point k = (0, 1, 0), is weak: its Kane energy 2|p|²/m is 0.21 eV, as a mean over polarisations (0.00 along a, 0.00 along b and 0.62 along c). The first transition at that point whose mean Kane energy is 1 eV or more lies 0.90 eV higher.", "Some polarisation reaches 1 per μm at 2.04 eV, and at 2.22 eV all of them do, a spread of 0.18 eV. By axis, it is first reached at 2.15 eV along a, 2.22 eV along b and 2.04 eV along c.", "Up to 9 eV, the mean ε₂, smoothed, has a peak of 13 at 4.5 eV.", "Light of 589 nm lies above the direct gap, so the index there is the real part of a complex one, which we haven't tested and which can change fast with the wavelength. The mean index rises by 0.3751 from 656 to 486 nm, for an Abbe number of 5.7, which doesn't count, since the crystal absorbs at or near those wavelengths.", "Sunlight (AM1.5G) offers 20.6 mA/cm² above the band gap of 1.77 eV, of which a film 500 nm thick on a mirror, with no reflection at its front, absorbs 12.1 by direct transitions. With only the radiative loss of a perfect absorber with that gap, a film's efficiency would be 16.2%."]}, "run_times": {"this_property": ["HSE06 single point with band energies (10 atoms, 80 k-points, bands at 1 k-point): 39 s on 16 vCPUs (AMD EPYC).", "r²SCAN+rVV10 single point with independent-particle optics, 2 runs (10 atoms, 60 k-points): 31 s (1 k-point for the optics, 39 empty bands) and 4.3 min (67 empty bands) on 4 vCPUs (AMD EPYC).", "Together these used 30 vCPU-minutes."]}}